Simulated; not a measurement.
{"material": "amorphous Si₆₂B₃₈ oxide", "nominal_atomic_percent": {"B": 13.52, "O": 64.41, "Si": 22.06}, "how_its_cells_were_made": "The learned potential PET-MAD-S 1.6 cooled 6 melts of about 103 atoms (starting temperature 4300 to 4500 K) at 120 K/ps, with its pressure corrected to DFT's, to 45% of their starting temperature, and then to 300 K in a few ps. VASP, in r²SCAN+rVV10 without spin, then relaxed each glass's atoms and volume at 0 K. Springs kept the hot anions from pairing. So fast a quench leaves more disorder than a real glass has, and the composition may really crystallise or unmix.", "caution": "Some of these results are doubtful; see the notes after them.", "cell": "Number 3 of 6. One cell's values scatter about the glass's.", "atoms_in_the_cell": {"B": 14, "O": 67, "Si": 23}, "structure": {"method": "A learned potential's quench, last relaxed in r²SCAN+rVV10 by our DFT code.", "cubic_cell_side_angstrom": 11.509, "positions_angstrom": {"B": [[0.63, 5.86, 3.38], [10.99, 0.9, 3.36], [4.85, 10.85, 9.6], [5.89, 0.65, 2.93], [0.55, 7.49, 5.21], [8.6, 9.43, 1.63], [11.47, 7.21, 10.97], [10.14, 6.02, 7.48], [9.49, 7.48, 5.62], [4.14, 4.61, 11.14], [1.89, 3.6, 2.76], [2.74, 10.15, 2.14], [0.55, 6.58, 8.67], [10.25, 10.9, 6.97]], "O": [[5.69, 11.26, 10.62], [1.53, 8.36, 5.63], [3.04, 3.54, 3.48], [4.35, 6.34, 8.78], [2.28, 11.42, 1.95], [11.3, 0.76, 2.04], [1.83, 6.26, 8.92], [1.62, 2.58, 1.89], [1.74, 11.0, 5.97], [8.41, 1.84, 8.47], [3.5, 10.79, 9.83], [10.88, 0.47, 6.59], [4.55, 2.72, 5.3], [4.47, 3.63, 0.49], [0.98, 6.3, 4.63], [6.02, 7.91, 10.43], [8.04, 10.55, 4.61], [1.27, 1.12, 11.33], [1.21, 7.12, 0.05], [8.17, 0.95, 10.89], [7.77, 9.18, 0.56], [11.35, 6.71, 2.65], [7.15, 4.15, 0.85], [11.48, 6.35, 7.45], [0.5, 1.06, 4.27], [9.28, 6.48, 6.55], [8.32, 5.77, 10.68], [5.35, 10.49, 8.39], [1.03, 4.66, 2.84], [6.91, 6.77, 1.14], [1.35, 9.52, 10.55], [6.23, 2.43, 7.13], [6.15, 1.76, 0.86], [2.81, 4.23, 7.57], [9.69, 9.87, 7.32], [2.03, 9.3, 8.02], [9.74, 5.17, 8.47], [6.13, 2.15, 9.76], [8.69, 10.71, 2.08], [5.58, 3.58, 2.86], [8.36, 7.99, 5.06], [10.74, 7.87, 5.22], [9.25, 3.39, 10.35], [10.4, 7.42, 0.24], [4.68, 1.25, 3.18], [10.64, 1.26, 9.84], [3.28, 4.36, 10.1], [3.88, 9.5, 6.27], [7.32, 4.24, 8.74], [7.12, 1.12, 3.34], [5.26, 8.69, 1.34], [9.15, 5.71, 1.72], [5.2, 0.24, 6.1], [5.91, 10.93, 2.34], [3.69, 1.77, 7.64], [6.49, 9.4, 6.36], [3.68, 9.86, 3.11], [9.7, 0.89, 3.8], [1.43, 2.54, 9.04], [2.32, 9.07, 1.41], [1.43, 2.14, 6.44], [11.26, 7.12, 9.63], [4.69, 5.85, 11.3], [3.47, 8.08, 10.65], [9.3, 8.42, 2.27], [6.14, 8.83, 3.85], [1.17, 0.03, 8.91]], "Si": [[7.28, 9.17, 4.98], [5.85, 3.31, 1.28], [1.28, 1.08, 1.43], [8.37, 0.06, 3.41], [7.88, 5.57, 0.72], [8.66, 4.68, 9.54], [2.33, 2.67, 7.69], [4.45, 2.78, 3.7], [6.54, 1.09, 10.93], [10.06, 7.06, 1.77], [7.0, 2.67, 8.49], [0.74, 1.29, 9.82], [9.16, 1.82, 9.93], [2.13, 8.43, 11.46], [2.06, 10.26, 9.31], [2.27, 9.53, 6.43], [4.9, 1.76, 6.54], [6.52, 8.17, 0.45], [0.8, 0.79, 5.83], [4.65, 7.06, 10.22], [3.08, 5.29, 8.77], [5.21, 10.27, 6.79], [5.22, 9.53, 2.71]]}}, "density": {"method": "The volume that VASP's r²SCAN+rVV10 gave after the learned potential's quench.", "known_error": "It was 4% from the measured density (root mean square) in 45 oxide glasses and dense films.", "g_per_cm3": 2.04}, "thermal_conductivity": {"method": "Calculated by the harmonic theory of Allen and Feldman, in r²SCAN+rVV10 without spin, by our plane-wave PAW DFT code. That relaxed the cell's atoms again at its volume, to 0.003 eV/Å, and found its force constants by perturbation theory, at 500 eV and Γ. They were interpolated to 4×4×4 wavevectors, with the long-ranged forces of the Born charges. A mode's diffusivity sums its couplings to the others by the heat flux, and we gave that sum's delta function a Gaussian's standard deviation of 1.6 meV, which is four spacings of the lower half of the modes. The modes have Bose–Einstein statistics, and the structure is frozen at every temperature. Anharmonicity, the long free paths of sound waves, any electrons' heat and a film's interfaces are left out.", "known_error": "It usually reads low, and it failed its check on films. For about 55 bulk oxide glasses at room temperature, it gave a median 0.8 of the measured value, and 0.65 to 1.1 for eight in ten. About a quarter of those were measured as diffusivities, which we multiplied by our own heat capacities. For 19 oxide and nitride films the median was 0.8 too, but that range was 0.5 to 1.6, and it predicted the changes between one laboratory's films no better than assuming none. In–Zn and In–Ga–Zn oxides read 0.45 to 0.75, and no oxide of Hf or Zr could be checked. Other temperatures are nearly unchecked, and the cold values can be much lower still, as Si₃N₄'s was at 100 K.", "at_300_k_w_per_m_k": 0.702, "along_x_y_and_z_at_300_k_w_per_m_k": [0.81, 0.629, 0.666], "by_temperature_w_per_m_k": {"100 K": 0.354, "150 K": 0.482, "200 K": 0.576, "250 K": 0.646, "300 K": 0.702, "400 K": 0.782, "500 K": 0.835, "600 K": 0.872}}, "dielectric_response": {"method": "Perturbation theory in r²SCAN+rVV10 by our DFT code, on a shifted 2×2×2 mesh, with the ions' part from the harmonic modes at Γ. One soft mode can dominate that part in a cell.", "known_error": "These weren't themselves checked against measurements. In 356 oxide cells both constants were a median 2% above those of a method in VASP, whose static constant erred by about 25% against measured oxides. That one was 1.6 to 1.8 times too high for five of nine films with much La or Zr, and only 0.4 to 0.6 of the four highest measured constants, those of Nb₂O₅, SrTa₂O₆, LaLuO₃ and a bismuth borate.", "electronic_dielectric_constant": 2.1, "static_dielectric_constant": 3.56, "mean_born_charges_e": {"B": 2.23, "O": -1.56, "Si": 3.18}}, "notes_on_the_results": {"caution": ["In this cell, as last relaxed in r²SCAN+rVV10 by our DFT code, boron has only two neighbours within 2 Å at 1 of 14 sites. The learned potential's fast quench often leaves such atoms, which a real glass needn't have. In r²SCAN+rVV10, cells with them typically have a harmonic mode at 1,800 to 2,100 cm⁻¹, which cells without them lack."]}, "run_times": ["r²SCAN+rVV10 relaxation, perturbation theory with a field and Allen–Feldman sums in our DFT code (104 atoms): 471 s on 16 vCPUs (AMD EPYC)."]}